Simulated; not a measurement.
{"formula": "BaSr(SeO4)2", "space_group": "R-3", "property": "Seebeck coefficient against doping and temperature", "of": {"carriers": "holes"}, "method": {"name": "Boltzmann equation at a constant relaxation time, on r²SCAN's bands with spin–orbit coupling", "program": "The DFT code and BoltzTraP2 26.3.1", "known_error": "In our only tests with gaps over 1 eV in r²SCAN, on three oxides and TiCoSb, whose gaps reach 2.2 eV, it fell short of all 14 measured coefficients, typically by a third."}, "notes": ["BoltzTraP2 interpolated the bands from 84 k-points that symmetry leaves distinct, and misses further points near the edges by about 3 meV.", "Each mass is that of one parabolic band with as many holes and the same conductivity or Seebeck coefficient.", "The values without an axis are for grains of all orientations side by side.", "While one sign of carrier conducts, the coefficient depends on how the relaxation time changes with energy, and not on its length. The second set of values has scattering in proportion to the density of states, which in doped crystals missed measurements by more, nearly always falling short, and sometimes had the wrong sign.", "Doping only moves the Fermi level in the static crystal's bands, which is crude at 10²¹ per cm³. Phonon drag and polarons are left out, and whether the crystal can be so doped or so heated isn't calculated.", "The remaining notes are on the crystal's structure and ground state.", "The gap in r²SCAN is typically 20 to 30% too narrow, by our tests."], "caution": "Some of these results are doubtful; see the notes after them.", "structure": {"cell": {"a": 5.334, "c": 23.062}, "sites": [["Ba", "3a", 0, 0, 0], ["Sr", "3b", 0, 0, 0.5], ["Se", "6c", 0, 0, 0.2548], ["O", "6c", 0, 0, 0.3262], ["O", "18f", 0.0219, 0.3967, 0.4346]], "relaxed_in": "r²SCAN", "starting_structure": "a calculated one from the Alexandria database"}, "values": {"net_doping_per_cm3": [1e+18, 1e+19, 1e+20, 1e+21], "seebeck_coefficient_microvolt_per_K": {"300 K": [745, 547, 353, 179], "600 K": [842, 643, 445, 251], "900 K": [883, 685, 486, 289]}, "seebeck_coefficient_with_scattering_by_density_of_states_microvolt_per_K": {"300 K": [628, 430, 238, 77], "600 K": [757, 559, 362, 172], "900 K": [824, 625, 427, 233]}, "seebeck_coefficient_by_axis_microvolt_per_K": {"a": {"300 K": [742, 544, 350, 176], "600 K": [837, 639, 441, 246], "900 K": [878, 680, 482, 284]}, "c": {"300 K": [750, 552, 357, 184], "600 K": [848, 650, 452, 257], "900 K": [890, 691, 493, 295]}}, "conductivity_over_relaxation_time_1e18_per_ohm_m_s": {"300 K": [0.0052, 0.052, 0.51, 4.4], "600 K": [0.0029, 0.029, 0.29, 2.7], "900 K": [0.002, 0.02, 0.2, 1.9]}, "conductivity_over_relaxation_time_by_axis_1e18_per_ohm_m_s": {"a": {"300 K": [0.0048, 0.048, 0.47, 4.1], "600 K": [0.0026, 0.026, 0.26, 2.4], "900 K": [0.0017, 0.017, 0.17, 1.7]}, "c": {"300 K": [0.006, 0.06, 0.59, 5.2], "600 K": [0.0035, 0.035, 0.35, 3.3], "900 K": [0.0025, 0.025, 0.25, 2.4]}}, "fermi_level_below_the_valence_band_top_eV": {"300 K": [-0.15, -0.09, -0.03, 0.04], "600 K": [-0.39, -0.27, -0.15, -0.02], "900 K": [-0.64, -0.47, -0.29, -0.1]}, "conductivity_mass_in_electron_masses": {"300 K": [5.4, 5.4, 5.5, 6.3], "600 K": [9.7, 9.7, 9.8, 10], "900 K": [14, 14, 14, 15]}, "seebeck_mass_in_electron_masses": {"300 K": [7.0, 7.0, 7.2, 8.0], "600 K": [7.4, 7.4, 7.4, 7.3], "900 K": [6.8, 6.8, 6.8, 6.7]}, "highest_power_factor_over_relaxation_time_1e10_W_per_m_K2_s": {"300 K": 14, "600 K": 17, "900 K": 16}, "doping_at_that_power_factor_per_cm3": {"300 K": 1e+21, "600 K": 1e+21, "900 K": 1e+21}, "seebeck_coefficient_at_that_power_factor_microvolt_per_K": {"300 K": 179, "600 K": 251, "900 K": 289}, "gap_of_these_bands_eV": 4.78}, "ground_state": {"method": "r²SCAN", "program": "dft", "energy_above_hull_meV_per_atom": 52, "magnetic_order": "none"}, "notes_on_the_results": {"notes": ["The holes are so heavy that they may hop rather than move in bands, which the calculation assumes.", "The bands have a gap of 4.78 eV, against a gap of 4.79 eV without spin–orbit coupling.", "Within 0.3 eV of their top, the valence bands have maxima at Γ (one valley), at Γ (one valley, 0.03 eV lower), at a point near k = (0.55, −0.35, 1.39) (2 valleys, 0.08 eV lower), at the zone-boundary point k = (0, 0.5, 1) (3 valleys, 0.14 eV lower) and further off at other points. Here k is in the reciprocal axes of the conventional cell. Valleys with a barrier of under 15 meV between them count as one.", "The highest power factor is sought among the dopings of 10¹⁷ to 10²¹ per cm³ that give the coefficient the carriers' own sign, and leave the Fermi level within 0.5 eV of the gap. At 300, 600 and 900 K it is still rising at one of those limits."]}, "run_times": {"this_property": ["r²SCAN+SOC single point with band energies, 3 runs (12 atoms, 49 k-points): from 12 s (bands at 19 k-points) to 18 s (bands at 35 k-points) on 16 vCPUs, summing to 43 s.", "BoltzTraP2, band interpolation and Boltzmann transport (12 atoms, 12 bands, 84 irreducible k-points): 6 s on 4 vCPUs (AMD EPYC).", "BoltzTraP2, band interpolation and search for valleys (12 atoms, 12 bands, 84 irreducible k-points): 3 s on 4 vCPUs (AMD EPYC).", "Together these used 12 vCPU-minutes."]}}